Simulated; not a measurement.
{"formula": "Cs2RhF6", "space_group": "I4/mmm", "property": "band gap and magnetic moments under pressure", "method": {"name": "r²SCAN, from cells of slightly less and more volume with the shape and atoms relaxed, at 0 K", "program": "dft", "known_error": "In our tests of r²SCAN on nine mostly stiff crystals without moments, the gap's dE/d ln V was on average 1.0 eV from the measured one and its dE/dP 7 meV per GPa, though a soft crystal's error per GPa can be many times that, and those tests say nothing of a magnet's slopes."}, "notes": ["The remaining notes are on the crystal's structure and ground state.", "r²SCAN can choose the wrong magnetic order, or give one to a crystal that really has none."], "caution": "Some of these results are doubtful; see the notes after them.", "structure": {"cell": {"a": 6.265, "c": 9.324}, "sites": [["Cs", "4d", 0, 0.5, 0.25], ["Rh", "2a", 0, 0, 0], ["F", "4e", 0, 0, 0.2099], ["F", "8h", 0.2148, 0.2148, 0]], "relaxed_in": "r²SCAN", "starting_structure": "a calculated one from the Alexandria database"}, "values": {"gap_slope_with_pressure_meV_per_GPa": -32.1, "gap_slope_with_log_volume_eV": 0.57, "least_direct_gap_slope_with_log_volume_eV": 0.41, "log_moment_slope_with_log_volume": 0.01, "hydrostatic_bulk_modulus_GPa": 17.7}, "ground_state": {"method": "r²SCAN", "program": "dft", "energy_above_hull_meV_per_atom": 0, "band_gap_eV": 0.49, "magnetic_order": "ferromagnetic", "kind_of_order_is_decided_in_this_method": false}, "notes_on_the_results": {"notes": ["With 2% less and more volume (steps of 0.02 in ln V), and the shape and atoms relaxed, in the same magnetic order, the pressure changes by +0.38 and −0.33 GPa, which is a bulk modulus of 17.7 GPa. Each 1% of volume changes a by 0.33% and c by 0.34%.", "The r²SCAN gap changes by −12 meV when squeezed and by +11 meV when stretched, so dE/d ln V is 0.57 eV and dE/dP is −32.1 meV per GPa.", "The least direct gap changes by −8 meV when squeezed and by +8 meV when stretched, so its dE/d ln V is 0.41 eV and its dE/dP is −23.3 meV per GPa.", "The integral of the spin density's size, which is 0.12 μB per atom, changes by −0.02% when squeezed and by +0.02% when stretched, so d ln m/d ln V is 0.01. The net moment doesn't change.", "A slope of under 1 eV in the volume is within the method's error, so even its sign is unsure.", "The remaining notes are on the crystal's structure and ground state.", "The crystal's relaxation began in space group Fm-3m with 9 atoms in the primitive cell, and didn't keep that symmetry.", "The magnetic order is undecided, since the lowest states are too close to rank with confidence.", "Without a U, the gap in r²SCAN of a compound with moments on an open d shell can be several times too narrow.", "The ground state leaves out spin–orbit coupling, which is strong on Rh, and can change or remove the moments, and with them the order and any gap."]}, "run_times": {"this_property": ["r²SCAN relaxation in a fixed cell, 5 runs (9 atoms, 200 k-points, spin-polarised): from 7 s (1 step) to 14 s (4 steps) on 16 vCPUs (Intel Xeon), summing to 49 s.", "r²SCAN single point with band energies, 3 runs (9 atoms, 200 k-points, bands at 37 k-points, spin-polarised): 16 to 19 s each on 4 vCPUs (Intel Xeon), summing to 51 s.", "Together these used 16 vCPU-minutes."]}}